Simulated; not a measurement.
{"formula": "Y7Rh2Te2", "space_group": "Imm2", "property": "Bader charges", "method": {"name": "r²SCAN, with Bader's analysis of the density", "program": "our DFT code", "known_error": "In our tests on over 100 crystals, our DFT code's and VASP's mean charges of an element differed by 0.01 e in the median, and by about 0.3 e at most, in perchlorates, where our DFT code's match a calculation with all the electrons."}, "notes": ["Sites are numbered by element in the order of the structure's list, and are given only where an element's atoms differ by 0.05 e or more.", "A Bader charge is not an oxidation state: in a salt it's usually smaller, and in an alloy it also counts how the atoms share the space.", "Our own script averages the atoms' charges, and gives any maximum of the density on a bond between two like atoms of a non-metal or metalloid to those atoms.", "Electrons between the atoms, as in an electride, count as an atom's unless the density has a maximum there.", "The values leave out spin–orbit coupling."], "values": {"mean_charges_e": {"Y": 1.32, "Rh": -2.95, "Te": -1.66}, "charges_of_unlike_sites_e": {"Y1": 1.11, "Y2": 1.47, "Y3": 1.27, "Y4": 1.32, "Te1": -1.62, "Te2": -1.7}, "mean_basin_volumes_Å3": {"Y": 20.0, "Rh": 38.9, "Te": 39.9}}, "structure": {"cell": {"a": 3.945, "b": 15.775, "c": 9.565}, "sites": [["Y", "2a", 0, 0, 0], ["Y", "4d", 0, 0.1301, 0.4132], ["Y", "4d", 0, 0.3156, 0.6216], ["Y", "4d", 0, 0.3544, 0.2656], ["Rh", "4d", 0, 0.2395, 0.927], ["Te", "2a", 0, 0, 0.6612], ["Te", "2b", 0, 0.5, 0.7602]], "relaxed_in": "r²SCAN", "starting_structure": "a calculated one, made by putting other elements into a structure from the Materials Project or the Crystallography Open Database and relaxing it with the learned potential PET-OMat"}, "ground_state": {"method": "r²SCAN", "program": "our DFT code", "energy_above_hull_meV_per_atom": 0, "magnetic_order": "none"}, "run_times": {"this_property": ["Our DFT code, r²SCAN single point with Bader charges (11 atoms, 320 k-points): 21 s on 16 vCPUs (AMD EPYC)."]}}